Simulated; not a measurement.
{"formula": "BaMg2PdAl", "space_group": "P4/mmm", "property": "relaxed structure and formation energy", "method": {"name": "r²SCAN", "program": "dft", "known_error": "On alloys and other crystals with few anions or none in our tests, it missed measured formation enthalpies by 0.05 eV per atom and volumes by 1.5% on average. Its competing phases and elements may have used any of our builds. Put on one zero, their energies agreed within 0.13 meV per atom in nine of ten, but about one magnetic run in fifty ended in another state."}, "notes": ["A learned potential took the relaxation's first steps, and DFT finished it. No distortion of lower symmetry was looked for, except any that an order of spins or orbitals brings, so the crystal may be unstable against one.", "The hull is built from a list of measured and predicted phases of these elements, in the same method. Most of those were relaxed by a learned potential and then loosely by DFT, which in a few left the potential's cell as it was.", "In our tests the cohesive energies of 22 transition metals missed by 0.4 eV per atom on average, and a compound carries its elements' errors in proportion.", "The states at the Fermi level are averaged over about 0.1 eV.", "Our list of phases has no other structure of this formula, so none was compared.", "r²SCAN can give a metal moments that are too large, or that the real one lacks, and can choose the wrong order."], "values": {"formation_energy_eV_per_atom": -0.391, "energy_above_hull_meV_per_atom": 68, "cohesive_energy_eV_per_atom": 3.02, "band_gap_eV": 0.0, "states_at_fermi_level_per_eV_per_atom": 0.26, "unenhanced_sommerfeld_coefficient_mJ_per_K2_per_mol_of_atoms": 0.62, "density_g_per_cm3": 4.12, "volume_Å3_per_atom": 25.76, "magnetic_order": "ferromagnetic", "kind_of_order_is_decided_in_this_method": true, "net_moment_μB_per_formula_unit": 0.9, "dimensions_of_bonding": 3, "is_polar": false, "nearest_neighbours_Å": {"Pd–Al": 2.45, "Mg–Pd": 2.56, "Ba–Mg": 3.54}, "neighbours": {"Ba": "8 Mg at 3.54 Å and 4 Al at 3.63 Å [cuboctahedron]", "Mg": "2 Pd at 2.56 Å (180° apart), 4 Ba at 3.54 Å and 4 Al at 3.54 Å", "Pd": "2 Al at 2.45 Å and 4 Mg at 2.56 Å", "Al": "2 Pd at 2.45 Å (180° apart), 8 Mg at 3.54 Å and 4 Ba at 3.63 Å"}, "shortest_distances_of_other_pairs_Å": {"Mg–Mg": 3.63}, "lowest_mixture_of_other_formulas": [{"formula": "Mg3Pd2Al", "space_group": "Fd-3m", "share_of_atoms": 0.4, "formation_energy_eV_per_atom": -0.647, "structure_is_by_analogy": true}, {"formula": "BaMg2", "space_group": "P6_3/mmc", "share_of_atoms": 0.3, "formation_energy_eV_per_atom": -0.097, "structure_is_from": "the Materials Project"}, {"formula": "BaPdAl2", "space_group": "Cmcm", "share_of_atoms": 0.267, "formation_energy_eV_per_atom": -0.642, "structure_is_by_analogy": true}, {"formula": "Ba", "share_of_atoms": 0.033}], "energy_above_that_mixture_meV_per_atom": 68}, "structure": {"cell": {"a": 5.13, "c": 4.894}, "sites": [["Ba", "1a", 0, 0, 0], ["Mg", "2e", 0, 0.5, 0.5], ["Pd", "1d", 0.5, 0.5, 0.5], ["Al", "1c", 0.5, 0.5, 0]], "relaxed_in": "r²SCAN", "before_relaxation": {"source": "a calculated one from the Alexandria database", "space_group": "P4/mmm", "cell": {"a": 5.15, "c": 4.922}, "sites": [["Ba", "1a", 0, 0, 0], ["Mg", "2e", 0, 0.5, 0.5], ["Pd", "1d", 0.5, 0.5, 0.5], ["Al", "1c", 0.5, 0.5, 0]]}}, "notes_on_the_results": {"notes": ["The formation energy is relative to bcc Ba, hcp Mg, fcc Pd (ferromagnetic in r²SCAN, unlike the real metal; the moments lower that metal by about 10 meV per Pd atom) and fcc Al.", "Its electrons could fill whole bands, but these overlap the next by at least 1.26 eV."]}, "run_times": {"relaxation_and_ground_state": ["The learned potential PET-MAD, first guess at the structure, which DFT may not use (5 atoms): 11 s on 4 vCPUs (Intel Xeon).", "r²SCAN single point, 12 runs: from 5 s (5 atoms, 5×5×5 k-mesh, spin-polarised) to 42 s (10 atoms, 128 k-points, spin-polarised, light settings) on 4 vCPUs (AMD EPYC), summing to 3.9 min.", "r²SCAN single point, 2 runs (20 atoms, spin-polarised): 19 s (64 k-points, light settings) and 36 s (192 k-points) on 16 vCPUs (AMD EPYC).", "r²SCAN relaxation, 2 runs (5 atoms): 17 s (686 k-points, 4 steps) and 18 s (288 k-points, spin-polarised, 3 steps) on 4 vCPUs (AMD EPYC).", "r²SCAN single point with band energies (5 atoms, 768 k-points, bands at 174 k-points, spin-polarised): 12 s on 16 vCPUs (AMD EPYC).", "Together these used 36 vCPU-minutes."]}}